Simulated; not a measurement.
{"film": "amorphous In–Ga oxide (In:Ga = 1:1)", "defect": "one added H", "series": "Added H atoms in amorphous In–Ga oxide (In:Ga = 1:1), from site to site", "method": "Plane-wave PAW DFT in our DFT code, at the one k-point (¼, ¼, ¼) and at the film's own fixed lattice. r²SCAN found the structures, with the middle of a smooth cutoff at 330 eV in the searches and then at 540 eV. HSE06, DD-PBE0 and HISS are single points at those structures, at 510 eV. DD-PBE0 has 1/ε∞ = 0.275 of exact exchange, by the film's calculated ε∞, and HISS is a double range-separated hybrid. An even number of electrons was relaxed without spin, and then tested for a lower magnetic state in r²SCAN, but in the hybrids only at saddles with a narrow gap. \"HSE06, relaxed\" is no single point, but has each structure converged again in HSE06. At each charge DFT relaxed starting structures about the site, and for a full shell that stayed there a learned potential proposed more. The lowest form at the site was taken, which needn't be the lowest in the cell. Where hops were searched, it then settled, step by step, into any lower minimum that it reaches with its electrons kept, either over less than 0.2 eV or, if that minimum is no hop away, by a way no higher than its lowest hop. Values are for the settled form unless they say otherwise. H was searched throughout one sphere, of radius 3.5 Å about an O, so its forms lie at different places. At +1 it's a hydroxyl. At −1 it was searched as H⁻ on metal, and separately as a hydroxyl beside two electrons that metals trap within 4.2 Å of the H, and a level takes the lower of those in each method unless it says otherwise. That second search mostly began by drawing two metals together as the O between them made way. It had no learned potential, hops or settling, so how fast its form arises is unknown, and charge 0 wasn't started from it. A hop moves an O or H by over 1.5 Å to another site, or changes what an H is bonded to. It keeps any trapped electrons at every minimum and saddle on its way, and in r²SCAN has a barrier back of at least 0.15 eV. Its barrier is r²SCAN's highest saddle over the start, with no zero-point energy or correction for images. Where it has several, those within 0.1 eV of that one were tested too, and some lower ones, as where its prefactor is large. Its rate adds the waiting time over any of them that lengthens the wait by a quarter or more in some method. An untested one may still be the slowest. A rate is along that one way, and counts no time in any minimum but the start. A hop's end may fall further. A single hop may be undone, so these aren't the activation energies of diffusion. Climbing-image nudged elastic bands (NEBs) ran towards the likeliest neighbouring minima. A saddle was sought at each hump, and any that converged was relaxed down both sides, until saddles, or NEBs with no hump, joined the two ends, or a few rounds had run. The lowest hops found are given, with each sort of end in turn. Rates are from harmonic transition-state theory with quantum modes and no thermal expansion, times Skodje and Truhlar's tunnelling factor for a parabolic barrier. A prefactor is one saddle's rate divided by exp(−barrier/kT), so it includes the zero-point energy, which the barrier leaves out. Every method's rate has r²SCAN's prefactor, in which any other mode within 15 cm⁻¹ of zero counts as 15. The modes are the whole cell's, at the lower cutoff. Structures and charges are r²SCAN's. In, Ga and Zn count as bonded to O within 2.65, 2.35 and 2.5 Å, and to H within 2.45, 2.2 and 2.25. A bond to O is broken or made if it passes that by 0.15 Å on both sides. Coordinates are in Å from the O, the vacant site, the H or the middle of two H.", "film's_making": "The film is modelled by 8 cubic, periodic and stoichiometric cells of 180 atoms, with no surface and no hydrogen of their own. A learned potential cooled each from a melt, at 10 K/ps from 1,900 to 700 K, at no pressure. r²SCAN relaxed the cells to zero pressure, though a cube keeps a shear stress of about 1 GPa, and aged them: it put a vacancy (neutral, and +2) or a proton at each O, or a hydride beside each metal atom, relaxed, undid that and relaxed again, and kept any form that was over 0.04 eV lower with no O–O or metal–metal bond. A wider search can still find lower ones. A sputtered or ALD film isn't made so, and its structure may differ.", "known_errors": "At 34 sites r²SCAN's search was repeated with twice the effort and another seed. Of their 50 lowest barriers, 37 stayed within 0.05 eV. The rest moved by a median of 24%, and three several-fold, mostly as the defect began in another form. At the full cutoff and with opposite finite differences, 12 hops' r²SCAN prefactors moved by 0.08 of a decade (root mean square; 20%), but the harmonic approximation itself wasn't tested. Converged again in cells eight times as large, in r²SCAN at the lower cutoff, 61 barriers moved by 0.10 eV (root mean square; 12% of their mean), and most where the defect rearranges the film widely. Nine more had saddles whose filled level lay over r²SCAN's conduction edge or within 0.3 eV of it, and at least four of those ionised. Even with their electrons kept at the defect, the nine fell by 25% on average (17% in HSE06 at those structures), and two by over 75%. At the same structures, 31 r²SCAN barriers differed in VASP by 0.05 eV (root mean square; 6%). Against the RPA at the same structures, 36 barriers of defects with H were on average 12% lower in r²SCAN, and 7 to 8% in HSE06 and DD-PBE0, while HISS's scattered by 12%. For 24 of bare vacancies, the root mean square difference was 5% in HSE06 and DD-PBE0, 10% in r²SCAN and 14% in HISS. ", "lab_check": "We found no measurement of single hops in a film, or of H⁻'s, so only H⁺'s long-range diffusion was tested. For H⁺ in crystalline In₂O₃, HSE06's diffusivity at 450 °C was 6 times the measured one, within our bar of 30 times, but its activation energy was 44% (0.21 eV) too high, which misses our bar of 25%. In amorphous InGaZnO₄, HSE06's diffusivity (a geometric mean of eight cells) was off from four measured ones by a factor of 12 (from the logarithms' root mean square), within the bar of 30, being about 12 times too low at 100 °C and 19 times too high at 400. Its activation energy was 54% (0.44 eV) over the slope through those four, which misses the bar of 25%, and the other methods' were 46 to 68% over. The search was widened after the first comparison, in which HSE06 had a factor of 14 and 61%. The four are from one study, by way of a later paper's figure, of films rich in H whose ratio we took to be 1:1:1, and don't lie on one line: deuterium's slope up to 200 °C is 0.89 eV, and H's from 300 °C is 1.29. In crystalline ZnO, where we set no bar as measured slopes disagree, HSE06's diffusivity at 300 °C was about 85 times two measured ones, which traps may lower. Models of films' anneals and transistors' drift that were built on like calculations have missed their tests against measurements.", "cell": {"atoms": "In36 Ga36 O108", "side_Å": 13.16, "film's_density_g/cm³": 6.02}, "site": "cell 8, site 169, an O that was chosen at random, apart from its cell's others", "charges": [{"charge": "+1", "start": {"hydrogen_is": "a hydroxyl", "hydrogen": [{"nearest_O_Å": 1.11, "next_O_Å": 1.26, "between_those_O_Å": 2.37, "nearest_O's_metals": "Ga at 1.83 Å (4 O), In at 2.16 Å (6 O), In at 2.26 Å (7 O)", "Bader_charge_e": 0.63}]}, "search": "19 relaxations at neighbouring places, 21 NEBs and 24 saddles", "hops": [{"hop": "the proton moves to another O", "saddles_on_the_way": 1, "H_moves_Å": [2.86], "film's_change": {"furthest_move": "O by 1.04 Å", "move_over_0.5_Å": "2 O", "bonds_broken": "1 In–O and 1 Ga–O"}, "saddle": {"its_unstable_mode_moves_most": "H", "hydrogen": [{"nearest_O_Å": 0.962, "next_O_Å": 1.89, "between_those_O_Å": 2.52, "nearest_O's_metals": "Ga at 1.91 Å (5 O), In at 2.08 Å (5 O)", "Bader_charge_e": 0.56}], "atoms_within_3.5_Å_of_the_moving_H_xyz": "H 0.00 0.00 0.00; O -0.52 -0.52 -0.62; O 1.16 1.36 -0.61; Ga 0.34 0.26 -2.13; In -1.31 -1.90 0.71; In 0.51 1.95 1.49; O -1.56 1.78 0.84; O 1.76 -2.02 -0.61; O 2.18 0.32 1.67; O 0.55 -2.04 1.84; In 2.87 -0.10 -0.39; O -0.97 1.56 -2.49; Ga 1.17 -0.67 2.93; O 0.00 0.76 3.17; O 2.09 -0.23 -2.53; O -2.04 -1.05 2.42; O -3.14 -1.26 -0.24; In -1.58 2.85 -0.99", "imaginary_wavenumber_cm⁻¹": 316}, "end": {"hydrogen_is": "a hydroxyl", "hydrogen": [{"nearest_O_Å": 1.0, "next_O_Å": 1.59, "between_those_O_Å": 2.57, "nearest_O's_metals": "Ga at 1.89 Å (5 O), In at 2.05 Å (5 O)", "Bader_charge_e": 0.61}]}, "end_over_the_start_eV": {"r²SCAN": 0.37, "HSE06": 0.32, "DD-PBE0": 0.29, "HISS": 0.14, "HSE06, relaxed": 0.32}, "barrier_eV": {"r²SCAN": 0.88, "HSE06": 0.83, "DD-PBE0": 0.81, "HISS": 0.71, "HSE06, relaxed": 0.83}, "barrier's_range_across_methods": {"eV": 0.17, "percent_of_their_mean": 21}, "zero-point_change_eV": 0.07, "rates": {"100 °C": {"prefactor_THz": 0.55, "log10_of_the_rate_per_second": {"r²SCAN": -0.1, "HSE06": 0.6, "DD-PBE0": 0.8, "HISS": 2.2, "HSE06, relaxed": 0.5}, "range_in_decades": 2.3, "H's_rate_over_D's": 0.7}, "250 °C": {"prefactor_THz": 1.2, "log10_of_the_rate_per_second": {"r²SCAN": 3.6, "HSE06": 4.1, "DD-PBE0": 4.3, "HISS": 5.3, "HSE06, relaxed": 4.1}, "range_in_decades": 1.6, "H's_rate_over_D's": 0.8}, "400 °C": {"prefactor_THz": 1.9, "log10_of_the_rate_per_second": {"r²SCAN": 5.7, "HSE06": 6.1, "DD-PBE0": 6.2, "HISS": 7.0, "HSE06, relaxed": 6.0}, "range_in_decades": 1.3, "H's_rate_over_D's": 0.9}}}, {"hop": "the proton moves to another O", "saddles_on_the_way": 2, "at_the_highest": "H turns on its O", "H_moves_Å": [3.26], "film's_change": {"furthest_move": "O by 0.59 Å", "move_over_0.5_Å": "1 O and 1 Ga", "bonds_made": "1 Ga–O"}, "saddle": {"its_unstable_mode_moves_most": "H", "hydrogen": [{"nearest_O_Å": 0.966, "next_O_Å": 2.42, "between_those_O_Å": 2.75, "nearest_O's_metals": "Ga at 1.84 Å (4 O), In at 2.15 Å (6 O)", "Bader_charge_e": 0.57}], "atoms_within_3.5_Å_of_the_moving_H_xyz": "H 0.00 0.00 0.00; O 0.66 0.66 0.26; Ga 0.84 0.22 2.04; O 0.06 -1.42 1.95; O 0.00 -0.25 -2.46; In 1.73 0.88 -1.59; O -1.39 2.20 -0.37; O 2.12 -1.14 -1.11; O -2.60 -0.13 0.61; In -1.76 0.77 -1.88; O -0.34 1.42 2.70; Ga 0.81 -2.11 -2.07; In -2.09 1.78 1.48; O -0.73 -2.96 -1.12; In -2.12 -1.70 1.97", "imaginary_wavenumber_cm⁻¹": 201}, "end": {"hydrogen_is": "a hydroxyl", "hydrogen": [{"nearest_O_Å": 0.969, "next_O_Å": 2.26, "between_those_O_Å": 3.18, "nearest_O's_metals": "Ga at 2.15 Å (5 O), In at 2.20 Å (5 O), In at 2.28 Å (6 O)", "Bader_charge_e": 0.59}]}, "end_over_the_start_eV": {"r²SCAN": 0.38, "HSE06": 0.38, "DD-PBE0": 0.36, "HISS": 0.33, "HSE06, relaxed": 0.38}, "barrier_eV": {"r²SCAN": 0.99, "HSE06": 0.99, "DD-PBE0": 0.99, "HISS": 0.98, "HSE06, relaxed": 1.0}, "barrier's_range_across_methods": {"eV": 0.02, "percent_of_their_mean": 2}, "zero-point_change_eV": 0.03, "rates": {"100 °C": {"prefactor_THz": 3.7, "log10_of_the_rate_per_second": {"r²SCAN": -0.8, "HSE06": -0.8, "DD-PBE0": -0.8, "HISS": -0.7, "HSE06, relaxed": -0.9}, "range_in_decades": 0.2, "H's_rate_over_D's": 0.6}, "250 °C": {"prefactor_THz": 7.0, "log10_of_the_rate_per_second": {"r²SCAN": 3.3, "HSE06": 3.3, "DD-PBE0": 3.3, "HISS": 3.4, "HSE06, relaxed": 3.2}, "range_in_decades": 0.2, "H's_rate_over_D's": 0.7}, "400 °C": {"prefactor_THz": 10.0, "log10_of_the_rate_per_second": {"r²SCAN": 5.6, "HSE06": 5.6, "DD-PBE0": 5.6, "HISS": 5.7, "HSE06, relaxed": 5.5}, "range_in_decades": 0.1, "H's_rate_over_D's": 0.8}}}, {"hop": "the proton moves to another O", "saddles_on_the_way": 1, "H_moves_Å": [2.73], "film's_change": {"furthest_move": "Ga by 0.66 Å", "move_over_0.5_Å": "1 Ga", "bonds_made": "1 In–O and 1 Ga–O"}, "saddle": {"its_unstable_mode_moves_most": "H", "hydrogen": [{"nearest_O_Å": 1.021, "next_O_Å": 1.61, "between_those_O_Å": 2.53, "nearest_O's_metals": "Ga at 2.05 Å (5 O), In at 2.25 Å (6 O), In at 2.34 Å (6 O)", "Bader_charge_e": 0.61}], "atoms_within_3.5_Å_of_the_moving_H_xyz": "H 0.00 0.00 0.00; O 0.27 0.91 -0.38; O -1.08 -0.88 0.81; In -0.64 1.26 1.65; In -0.29 -0.19 -2.37; Ga -2.80 -0.23 -0.07; O 2.89 0.34 0.65; O -2.27 -0.39 -1.92; O -2.50 1.46 0.76; O 1.02 0.60 2.77; Ga 0.88 2.68 -1.21; Ga 2.21 -0.59 2.06; O 1.55 -1.19 -2.44; In -0.64 -2.55 2.03; O 1.53 -2.26 1.91; O -0.14 1.86 -2.84; In 3.15 0.01 -1.48", "imaginary_wavenumber_cm⁻¹": 115}, "end": {"hydrogen_is": "a hydroxyl", "hydrogen": [{"nearest_O_Å": 0.966, "next_O_Å": 2.49, "between_those_O_Å": 2.88, "nearest_O's_metals": "In at 2.19 Å (5 O), In at 2.40 Å (6 O)", "Bader_charge_e": 0.54}]}, "end_over_the_start_eV": {"r²SCAN": 0.34, "HSE06": 0.36, "DD-PBE0": 0.35, "HISS": 0.34, "HSE06, relaxed": 0.34}, "barrier_eV": {"r²SCAN": 1.22, "HSE06": 1.32, "DD-PBE0": 1.34, "HISS": 1.48, "HSE06, relaxed": 1.29}, "barrier's_range_across_methods": {"eV": 0.26, "percent_of_their_mean": 20}, "zero-point_change_eV": -0.06, "rates": {"100 °C": {"prefactor_THz": 26.0, "log10_of_the_rate_per_second": {"r²SCAN": -3.0, "HSE06": -4.4, "DD-PBE0": -4.7, "HISS": -6.6, "HSE06, relaxed": -4.0}, "range_in_decades": 3.6, "H's_rate_over_D's": 0.8}, "250 °C": {"prefactor_THz": 25.0, "log10_of_the_rate_per_second": {"r²SCAN": 1.7, "HSE06": 0.7, "DD-PBE0": 0.5, "HISS": -0.9, "HSE06, relaxed": 1.0}, "range_in_decades": 2.5, "H's_rate_over_D's": 0.9}, "400 °C": {"prefactor_THz": 26.0, "log10_of_the_rate_per_second": {"r²SCAN": 4.3, "HSE06": 3.5, "DD-PBE0": 3.4, "HISS": 2.3, "HSE06, relaxed": 3.7}, "range_in_decades": 2.0, "H's_rate_over_D's": 0.9}}}]}, {"charge": "−1", "start": {"hydrogen_is": "H on metal", "hydrogen": [{"nearest_O_Å": 2.234, "its_metals": "Ga at 1.55 Å (4 O), In at 2.02 Å (6 O)", "Bader_charge_e": -0.42}]}, "search": "22 relaxations at neighbouring places, 13 NEBs and 16 saddles", "ionising": "It can give electrons to the conduction band, as it becomes a hydroxyl. In r²SCAN the lowest such way found has its top 0.98 eV over the start. That is only an upper bound, and has no rate, since the band lies well over its true edge at this k-point.", "hops": [{"hop": "H moves among the metals", "saddles_on_the_way": 1, "H_moves_Å": [2.71], "film's_change": {"furthest_move": "O by 1.20 Å", "move_over_0.5_Å": "2 O", "bonds_broken": "1 Ga–O", "bonds_made": "1 In–O and 1 Ga–O"}, "saddle": {"its_unstable_mode_moves_most": "H", "hydrogen": [{"nearest_O_Å": 2.393, "its_metals": "Ga at 1.84 Å (4 O), Ga at 2.04 Å (5 O)", "Bader_charge_e": -0.51}], "atoms_within_3.5_Å_of_the_moving_H_xyz": "H 0.00 0.00 0.00; Ga -1.50 0.96 0.47; Ga 0.90 1.82 -0.22; Ga -1.13 -1.92 0.79; O -0.16 1.75 1.62; O -0.94 2.07 -0.91; O 0.41 -1.71 1.75; O -2.40 -0.65 0.34; O 2.32 0.76 -0.91; O -0.29 -0.25 -2.61; In 0.62 0.26 2.82; In 1.73 -0.70 -2.54; O -1.10 -3.01 -0.73; O 2.62 -0.15 2.13; O -1.52 -0.48 3.10", "imaginary_wavenumber_cm⁻¹": 226}, "end": {"hydrogen_is": "H on metal", "hydrogen": [{"nearest_O_Å": 2.472, "its_metals": "Ga at 1.62 Å (4 O)", "Bader_charge_e": -0.46}]}, "end_over_the_start_eV": {"r²SCAN": 0.2, "HSE06": 0.16, "DD-PBE0": 0.14, "HISS": 0.06, "HSE06, relaxed": 0.16}, "barrier_eV": {"r²SCAN": 0.72, "HSE06": 0.75, "DD-PBE0": 0.77, "HISS": 0.9, "HSE06, relaxed": 0.75}, "barrier's_range_across_methods": {"eV": 0.18, "percent_of_their_mean": 23}, "zero-point_change_eV": -0.08, "rates": {"100 °C": {"prefactor_THz": 290.0, "log10_of_the_rate_per_second": {"r²SCAN": 4.7, "HSE06": 4.3, "DD-PBE0": 4.0, "HISS": 2.3, "HSE06, relaxed": 4.4}, "range_in_decades": 2.4, "H's_rate_over_D's": 1.6}, "250 °C": {"prefactor_THz": 170.0, "log10_of_the_rate_per_second": {"r²SCAN": 7.3, "HSE06": 7.0, "DD-PBE0": 6.8, "HISS": 5.5, "HSE06, relaxed": 7.1}, "range_in_decades": 1.7, "H's_rate_over_D's": 1.4}, "400 °C": {"prefactor_THz": 140.0, "log10_of_the_rate_per_second": {"r²SCAN": 8.7, "HSE06": 8.5, "DD-PBE0": 8.4, "HISS": 7.4, "HSE06, relaxed": 8.5}, "range_in_decades": 1.4, "H's_rate_over_D's": 1.3}}}, {"hop": "from H on metal to a hydroxyl", "saddles_on_the_way": 1, "H_moves_Å": [1.88], "film's_change": {"furthest_move": "Ga by 0.81 Å", "move_over_0.5_Å": "1 Ga", "bonds_broken": "2 Ga–O", "bonds_made": "1 In–O and 1 Ga–O"}, "saddle": {"its_unstable_mode_moves_most": "H", "hydrogen": [{"nearest_O_Å": 1.413, "next_O_Å": 2.82, "between_those_O_Å": 3.46, "nearest_O's_metals": "In at 2.12 Å (6 O), In at 2.16 Å (6 O), In at 2.25 Å (6 O)", "its_metals": "Ga at 1.60 Å (3 O), In at 2.40 Å (6 O)", "Bader_charge_e": 0.01}], "atoms_within_3.5_Å_of_the_moving_H_xyz": "H 0.00 0.00 0.00; O 0.96 -0.47 -0.92; Ga -0.91 1.14 0.66; In 2.21 -0.38 0.84; In 1.15 1.41 -2.14; O 0.85 -0.97 2.50; In -0.06 -1.68 -2.32; O -2.55 1.24 -0.47; O -0.71 2.14 -1.95; O -1.35 -2.16 1.59; O 2.14 1.77 1.28; O -0.46 2.93 0.85; O -2.07 -1.09 -2.13; O -2.22 0.91 2.10; In -1.22 -0.62 3.15", "imaginary_wavenumber_cm⁻¹": 653}, "end": {"hydrogen_is": "a hydroxyl", "hydrogen": [{"nearest_O_Å": 0.992, "next_O_Å": 2.86, "between_those_O_Å": 3.2, "nearest_O's_metals": "In at 2.19 Å (6 O), In at 2.25 Å (6 O), In at 2.45 Å (6 O)", "Bader_charge_e": 0.49}], "trapped_electrons": {"of_the_highest_filled_level": "Ga with 3 O has 28% (and gains 0.96 e)"}}, "end_over_the_start_eV": {"r²SCAN": 0.61, "HSE06": 0.64, "DD-PBE0": 0.69, "HISS": 0.92, "HSE06, relaxed": 0.62}, "barrier_eV": {"r²SCAN": 1.03, "HSE06": 1.09, "DD-PBE0": 1.12, "HISS": 1.23, "HSE06, relaxed": 1.08}, "barrier's_range_across_methods": {"eV": 0.2, "percent_of_their_mean": 18}, "zero-point_change_eV": -0.09, "rates": {"100 °C": {"prefactor_THz": 530.0, "log10_of_the_rate_per_second": {"r²SCAN": 0.9, "HSE06": 0.0, "DD-PBE0": -0.4, "HISS": -1.8, "HSE06, relaxed": 0.1}, "range_in_decades": 2.7, "H's_rate_over_D's": 2.2}, "250 °C": {"prefactor_THz": 280.0, "log10_of_the_rate_per_second": {"r²SCAN": 4.6, "HSE06": 4.0, "DD-PBE0": 3.7, "HISS": 2.6, "HSE06, relaxed": 4.0}, "range_in_decades": 1.9, "H's_rate_over_D's": 1.8}, "400 °C": {"prefactor_THz": 210.0, "log10_of_the_rate_per_second": {"r²SCAN": 6.6, "HSE06": 6.2, "DD-PBE0": 5.9, "HISS": 5.1, "HSE06, relaxed": 6.2}, "range_in_decades": 1.5, "H's_rate_over_D's": 1.6}}, "notes": ["At the end, in r²SCAN, the highest filled level lies over the conduction edge or within 0.3 eV of it, so in a larger cell the band may take its electrons."]}]}], "note_on_the_runs": "A run of rough relaxations has up to four, with the time of all and the steps of the longest.", "run_times": ["rough r²SCAN relaxations of a search, in our DFT code, 11 runs (181 atoms): 154 to 512 s each on 8 vCPUs (AMD EPYC).", "rough r²SCAN bands, with their saddles and descents, in our DFT code, 34 runs (181 atoms): 128 to 3,009 s each on 8 vCPUs (AMD EPYC, Intel Xeon).", "r²SCAN saddle search and single point, in our DFT code, 6 runs (181 atoms): 303 to 406 s each on 8 vCPUs (AMD EPYC).", "single points in HSE06, DD-PBE0, HISS, with the search for lower states, in our DFT code, 10 runs (181 atoms): 40 to 55 s each on one H200.", "HSE06 saddle search and single point, in our DFT code, 5 runs (181 atoms): 32 to 84 s each on one H200.", "r²SCAN relaxation and single point, in our DFT code, 5 runs (181 atoms): 258 to 309 s each on 8 vCPUs (AMD EPYC).", "HSE06 relaxation and single point, in our DFT code, 5 runs (181 atoms): 21 to 32 s each on one H200.", "the whole cell's rough r²SCAN force constants, by finite differences, in our DFT code, 7 runs (181 atoms): 176 to 218 s each on one H200."]}